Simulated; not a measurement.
{"formula": "Ag2Hg3US6", "space_group": "C2/m", "property": "band gap", "method": {"name": "HSE06, without phonons or spin–orbit coupling, but for the values that name the coupling", "program": "dft", "known_error": "In our three tests on gaps that end in an empty f level, HSE06 without spin–orbit coupling lay 0 to 1.1 eV above the measured optical gap."}, "notes": ["HSE06's band edges were sought on its k-mesh, at points where the ground state's bands lie at or near their edges, and where its own levels pointed to a narrower gap. So a place that symmetry doesn't fix is usually taken from those bands, and is only rough.", "The change that spin–orbit coupling makes to the gap is from HSE06 made self-consistent with it.", "Coordinates of k are in the reciprocal axes of the conventional cell.", "The remaining notes are on the crystal's structure and ground state.", "The ground state's two gaps alone don't show whether spin–orbit coupling has inverted the bands."], "caution": "The crystal's structure or ground state is in some doubt; see the notes after the results.", "values": {"band_gap_eV": 1.2, "gap_type": "indirect", "valence_top_at": "near k = (0.17, 1, 0.33)", "conduction_bottom_at": "zone-boundary point k = (0, 1, 0)", "least_direct_gap_eV": 1.28, "least_direct_gap_at": "zone-boundary point k = (0, 1, 0.5)", "band_gap_with_spin_orbit_eV": 0.9, "least_direct_gap_with_spin_orbit_eV": 1.07}, "structure": {"cell": {"a": 7.55, "b": 10.756, "c": 6.997, "beta": 102.18}, "sites": [["Ag", "4g", 0, 0.1776, 0], ["Hg", "2c", 0, 0, 0.5], ["Hg", "4h", 0, 0.3275, 0.5], ["U", "2b", 0, 0.5, 0], ["S", "4i", 0.2265, 0, 0.1409], ["S", "8j", 0.1693, 0.3304, 0.2516]], "relaxed_in": "r²SCAN+rVV10", "starting_structure": "a calculated one from the Alexandria database"}, "ground_state": {"method": "r²SCAN+rVV10", "program": "dft", "energy_above_hull_meV_per_atom": 113, "band_gap_eV": 0.43, "band_gap_with_spin_orbit_eV": 0.23, "magnetic_order": "none"}, "notes_on_the_results": {"notes": ["The remaining notes are on the crystal's structure and ground state.", "The crystal's relaxation moved far from the starting structure."]}, "run_times": {"this_property": ["HSE06 single point with band energies, 3 runs (12 atoms): from 95 s (18 k-points, bands at 7 k-points) to 6.2 min (63 k-points, bands at 9 k-points) on 16 vCPUs (Intel Xeon), summing to 11 min.", "HSE06+SOC single point with band energies (12 atoms, 42 k-points, bands at 4 k-points): 12 min on 32 vCPUs (Intel Xeon).", "Together these used 9.2 vCPU-hours."]}}